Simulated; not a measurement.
{"formula": "CrSb2F12", "space_group": "P-1", "property": "magnetic ground state among collinear orders", "method": {"name": "r²SCAN+U+rVV10 (U = 1 eV on Cr)", "program": "dft", "known_error": "On oxides and halides with a U in our tests, it told rightly whether a magnet has a net moment or is an antiferromagnet in 158 of 184, missed measured ordered moments by 0.3 μB on average, and gave an order to 10 of 11 that really have none. Its competing phases and elements may have used any of our builds. Put on one zero, their energies agreed within 0.13 meV per atom in nine of ten, but about one magnetic run in fifty ended in another state."}, "notes": ["The moments are spins alone, and a site's is that within a sphere whose radius is about 0.4 of its atom's shortest bond.", "The values with spin–orbit coupling rest on a further run, with no atom moved and the spins started along c. All the others leave it out.", "In our tests on five chlorides and bromides, the gap in r²SCAN with a U was up to 1.5 eV too narrow. We have tested no fluoride, whose gap may be several eV too narrow."], "caution": "Some of these results are doubtful; see the notes after them.", "values": {"magnetic_order": "ferromagnetic", "kind_of_order_is_decided_in_this_method": false, "net_moment_μB_per_formula_unit": 4.0, "magnetisation_T": 0.24, "site_moments_μB": {"Cr": 3.16}, "with_spin_orbit": {"sizes_of_spin_moments_μB": {"Cr": 3.16}, "net_spin_moment_μB_per_formula_unit": 4.0}, "without_it_on_the_same_k_points": {"sizes_of_spin_moments_μB": {"Cr": 3.16}, "net_spin_moment_μB_per_formula_unit": 4.0}, "list_of_orders": [{"order": "spins opposed in all of the Cr–Cr pairs at 4.99 Å, none at 5.36 Å and all at 8.46 Å", "energy_meV_per_magnetic_atom": -0.1}, {"order": "spins opposed in all of the Cr–Cr pairs at 4.99 Å, none at 5.36 Å and none at 8.46 Å", "energy_meV_per_magnetic_atom": -0.1}, {"order": "spins opposed in none of the Cr–Cr pairs at 4.99 Å, none at 5.36 Å and all at 8.46 Å", "energy_meV_per_magnetic_atom": 0.0}, {"order": "parallel spins", "energy_meV_per_magnetic_atom": 0}]}, "structure": {"cell": {"a": 4.992, "b": 5.357, "c": 8.465, "alpha": 74.78, "beta": 89.08, "gamma": 65.21}, "sites": [["Cr", "1a", 0, 0, 0], ["Sb", "2i", 0.255, 0.5174, 0.7315], ["F", "2i", -0.0098, 0.7421, 0.8685], ["F", "2i", 0.0276, 0.2621, 0.4481], ["F", "2i", 0.0434, 0.2761, 0.7963], ["F", "2i", 0.4443, 0.7568, 0.7119], ["F", "2i", 0.5005, 0.7219, 0.0647], ["F", "2i", 0.4794, 0.7344, 0.3735]], "relaxed_in": "r²SCAN+U+rVV10 (U = 1 eV on Cr)", "starting_structure": "a guess, made by putting other elements into another crystal's structure, and relaxing or resizing it with learned potentials"}, "ground_state": {"method": "r²SCAN+U+rVV10", "program": "dft", "energy_above_hull_meV_per_atom": 80}, "notes_on_the_results": {"notes": ["By their coarse meshes of k-points, the list's energies can be several meV off.", "The lowest orders that were compared lie within 1 meV per magnetic atom of each other, so in this method the crystal would order only below about 10 K, if at all, unless other pairs of spins couple more strongly.", "The magnetic order is undecided, since the lowest states are too close to rank with confidence. One of them has opposed spins and no net moment, and the values are for another.", "No state is clearly lower than this one, of those found from eight collinear starts. The list's distances and energies, per Cr, are from rougher runs with fewer k-points, on the structure relaxed from parallel spins. With the full k-points, and relaxed only where that promised a gain, the best other state lies 0.1 meV per Cr lower. That is so slight that parallel spins are shown by convention. The gap depends on the order: in r²SCAN+U+rVV10 and on the same k-points, another state, with opposed spins and no net moment, has a gap that is 0.09 eV wider. The list leaves out further states, from +0.1 up.", "The electrons with a U may settle in several states, and this is the lowest that a search found in this cell."]}}